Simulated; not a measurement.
{"formula": "BaAgPoF", "space_group": "P4/nmm", "property": "electric field gradients and quadrupole couplings", "method": {"name": "r²SCAN+rVV10", "program": "dft", "known_error": "In our tests on 74 crystals, 83 quadrupole couplings of various elements lay typically 10% from the measured ones, and within 25% four times in five, though small ones can be far off."}, "notes": ["The gradients are for atoms at rest. Vzz is the tensor's principal value of largest size. A coupling is the size of eQVzz/h, for the isotope's tabulated quadrupole moment Q (Stone, IAEA, INDC(NDS)-0833, 2021).", "Spin–orbit coupling is left out, which can move the gradients at and beside Po. In our tests it moved some heavy elements' by next to nothing, and Bi's in Bi₂Se₃ by over half.", "We haven't compared a gradient at Po with measurement, so the known error doesn't cover it.", "The remaining notes are on the crystal's structure and ground state.", "Nearly all the compounds of Po from which the hull is built are copies of like elements' compounds, so a missing competing phase is likelier than usual.", "Without spin–orbit coupling, the gap in r²SCAN+rVV10 of a compound of Pb, Bi or Po can be far wider than the real one, as it is in PbTe and Bi₂Te₃.", "With spin–orbit coupling a gap in r²SCAN+rVV10 is usually too narrow, so it needn't be nearer the real one than the gap without."], "values": {"sites": {"Ba": {"Vzz_1e21_V_per_m2": 6.45, "asymmetry": 0.0, "Vzz_axis": "along c", "isotope": "137Ba", "quadrupole_coupling_size_MHz": 36.8, "highest_NQR_line_MHz": 18.4}, "Ag": {"Vzz_1e21_V_per_m2": -1.27, "asymmetry": 0.0}, "Po": {"Vzz_1e21_V_per_m2": 16.9, "asymmetry": 0.0}, "F": {"Vzz_1e21_V_per_m2": -0.66, "asymmetry": 0.0}}}, "structure": {"origin_choice": 2, "cell": {"a": 4.608, "c": 9.649}, "sites": [["Ba", "2c", 0.25, 0.25, 0.3592], ["Ag", "2a", 0.75, 0.25, 0], ["Po", "2c", 0.25, 0.25, 0.8077], ["F", "2b", 0.75, 0.25, 0.5]], "relaxed_in": "r²SCAN+rVV10", "starting_structure": "a guess, made by putting other elements into another crystal's structure, with its cell estimated from like compounds, by learned potentials and a fit to DFT's volumes"}, "ground_state": {"method": "r²SCAN+rVV10", "program": "dft", "energy_above_hull_meV_per_atom": 0, "magnetic_order": "none"}, "run_times": {"this_property": ["r²SCAN+rVV10 single point with electric field gradients (8 atoms, 192 k-points): 27 s on 4 vCPUs (Intel Xeon)."]}}